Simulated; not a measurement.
{"formula": "SrZn2Sb2", "space_group": "P-3m1", "property": "effective masses", "method": {"name": "HSE06 with spin–orbit coupling and without phonons, as the bare bands' conductivity masses, averaged over each edge's carriers at 300 K", "program": "dft"}, "notes": ["Coordinates of k are in the reciprocal axes of the conventional cell."], "caution": "Some of these results are doubtful; see the notes after them.", "values": {"electron_mass_mₑ": 0.13, "electron_mass_in_the_lightest_direction_mₑ": 0.085, "electron_mass_in_the_heaviest_direction_mₑ": 5.9, "electron_density_of_states_mass_mₑ": 0.35, "effective_density_of_conduction_states_at_300_K_per_cm3": 5.2e+18, "hole_mass_mₑ": 0.24, "hole_mass_in_the_lightest_direction_mₑ": 0.2, "hole_mass_in_the_heaviest_direction_mₑ": 0.36, "hole_density_of_states_mass_mₑ": 0.23, "effective_density_of_valence_states_at_300_K_per_cm3": 2.8e+18}, "measured": ["Measured: hole mass 0.56 m_e (powder, 300 K)."], "structure": {"cell": {"a": 4.486, "c": 7.681}, "sites": [["Sr", "1a", 0, 0, 0], ["Zn", "2d", "1/3", "2/3", 0.3673], ["Sb", "2d", "1/3", "2/3", 0.7293]], "relaxed_in": "r²SCAN+rVV10", "starting_structure": "a measured one from the Crystallography Open Database"}, "ground_state": {"method": "r²SCAN+rVV10", "program": "dft", "energy_above_hull_meV_per_atom": 0, "magnetic_order": "none"}, "notes_on_the_results": {"notes": ["Electrons at 300 K, from the DFT code's levels in HSE06, with spin–orbit coupling. The sums are on a k-mesh of 56,448 points, which is filled where there are carriers. HSE06's levels were found at 152 distinct points, and give a gap of 0.14 eV. The electrons lie in two valleys near k = (0, 0, 0.11). Another minimum is 0.30 eV further from the gap, in three valleys at M.", "Over all their valleys, the conductivity mass is 0.085 mₑ in the ab plane and 5.89 along c, with a harmonic mean of 0.13. The density-of-states mass is 0.35 mₑ, and so the complexity factor is 4.6, which is that mass over the conductivity mass's harmonic mean in all three directions, both unrounded, to the power 3/2. Among the calculated states within 0.1 eV of the edge, the next band lies at least 1.34 eV higher at the same wavevector.", "The least direct gap is only 0.15 eV. Light masses often go nearly as that gap, and then share HSE06's error in it. Their mean at 300 K can be well above the mass at the edge itself.", "Holes at 300 K, from the DFT code's levels in HSE06, with spin–orbit coupling. The sums are on a k-mesh of 46,080 points, which is filled where there are carriers. HSE06's levels were found at 95 distinct points, and give a gap of 0.14 eV. The holes lie in one valley at Γ.", "Over all their valleys, the conductivity mass is 0.20 mₑ in the ab plane and 0.36 along c, with a harmonic mean of 0.24. The density-of-states mass is 0.23 mₑ, and so the complexity factor is 1.0, which is that mass over the conductivity mass's harmonic mean in all three directions, both unrounded, to the power 3/2. Among the calculated states within 0.1 eV of the edge, the next band lies at least 0.05 eV lower at the same wavevector.", "The remaining notes are on the crystal's structure and ground state.", "Learned potentials relaxed some other structures of this formula and put them higher, and DFT didn't calculate them, so one may still be lower.", "The ground state's bands, in r²SCAN+rVV10, touch or overlap only slightly, and that functional can close a real gap."], "on_the_method": {"known_error": "We have no test on so narrow a gap, and in our tests on 15 crystals without moments and with gaps over 1 eV, HSE06's electron masses were typically 10% from the measured ones, while holes' are less sure."}}, "run_times": {"this_property": ["HSE06 single point with band energies, 4 runs (5 atoms, 144 k-points): from 15 s (bands at 1 k-point) to 41 s (bands at 4 k-points) on 16 vCPUs, summing to 2.0 min.", "r²SCAN single point with band energies, 2 runs (5 atoms, 75 k-points, bands at 53 k-points): 9 to 10 s each on 4 vCPUs (Intel Xeon).", "HSE06+SOC single point with band energies, 25 runs (5 atoms, 75 k-points): from 68 s (bands at 2 k-points) to 10 min (bands at 16 k-points) on 16 vCPUs, summing to 1.7 h.", "Together these used 28 vCPU-hours."]}}